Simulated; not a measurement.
{"formula": "MgSiO3", "space_group": "P2_1/c", "property": "band gap under pressure", "method": {"name": "r²SCAN, from cells of slightly less and more volume with the shape and atoms relaxed, at 0 K", "program": "dft", "known_error": "In our tests of r²SCAN on nine mostly stiff crystals without moments, the gap's dE/d ln V was on average 1.0 eV from the measured one and its dE/dP 7 meV per GPa, though a soft crystal's error per GPa can be many times that."}, "notes": ["The remaining notes are on the crystal's structure and ground state.", "The gap in r²SCAN is typically 20 to 30% too narrow, by our tests."], "structure": {"cell": {"a": 9.375, "b": 8.81, "c": 5.166, "beta": 103.28}, "sites": [["Mg", "4e", 0.2441, 0.0127, 0.4574], ["Mg", "4e", 0.2489, 0.6536, 0.4652], ["Si", "4e", 0.0536, 0.1629, 0.825], ["Si", "4e", 0.4567, 0.159, 0.2527], ["O", "4e", 0.1057, 0.193, 0.1542], ["O", "4e", 0.1239, 0.6604, 0.7474], ["O", "4e", 0.1344, 0.0176, 0.7447], ["O", "4e", 0.3665, 0.6604, 0.1797], ["O", "4e", 0.3769, 0.5009, 0.6979], ["O", "4e", 0.3938, 0.2185, 0.5114]], "relaxed_in": "r²SCAN", "starting_structure": "a measured one from the Crystallography Open Database"}, "values": {"gap_slope_with_pressure_meV_per_GPa": 38.1, "gap_slope_with_log_volume_eV": -4.29, "least_direct_gap_slope_with_log_volume_eV": -4.29, "hydrostatic_bulk_modulus_GPa": 113}, "measured": ["The measured bulk modulus is 108.5 ± 6.4 GPa, at room temperature, by x-ray diffraction under pressure (Shinmei et al., American Mineralogist, 1999).", "Crystals usually soften as they warm, so a modulus that is measured at room temperature tends to lie below the true one at 0 K.", "Measured: bulk modulus 111 GPa (clinoenstatite P21/c)."], "ground_state": {"method": "r²SCAN", "program": "dft", "energy_above_hull_meV_per_atom": 0, "band_gap_eV": 5.64, "magnetic_order": "none"}, "notes_on_the_results": {"notes": ["With 2% less and more volume (steps of 0.02 in ln V), and the shape and atoms relaxed, the pressure changes by +2.47 and −2.03 GPa, which is a bulk modulus of 113 GPa. Each 1% of volume changes a by 0.20%, b by 0.41% and c by 0.34%, and the angles too.", "The r²SCAN gap changes by +95 meV when squeezed and by −77 meV when stretched, so dE/d ln V is −4.29 eV and dE/dP is 38.1 meV per GPa.", "The gap stays direct, so the least direct gap has nearly the same slope."]}, "run_times": {"this_property": ["r²SCAN relaxation in a fixed cell, 9 runs (40 atoms, 96 k-points): from 43 s (3 steps) to 2.0 min (7 steps) on 16 vCPUs (AMD EPYC), summing to 10 min.", "r²SCAN single point with band energies, 3 runs (40 atoms, 24 k-points, bands at 56 k-points): 11 to 14 s each on 16 vCPUs (AMD EPYC), summing to 37 s.", "Together these used 2.9 vCPU-hours."]}}